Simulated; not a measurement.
{"formula": "Y6NiIr5", "space_group": "Cmmm", "property": "Mössbauer parameters", "of": {"nucleus": "193Ir"}, "method": {"name": "r²SCAN", "program": "dft", "known_error": "These runs use the DFT code's usual PAW data, as the ground state did."}, "notes": ["The hyperfine field rests on the calculated magnetic order, leaves out its orbital and dipolar parts, which can be as large, and isn't given as a value. It has hardly been tested at this nucleus, and may be several times off.", "Spin–orbit coupling is left out, which can move the gradients at and beside Ir. In our tests it moved some heavy elements' by next to nothing, and Bi's in Bi₂Se₃ by over half.", "The gradients are those of the magnetic state, whose order, uneven filling of the orbitals or slight distortion can give a site a gradient or an asymmetry that the structure's symmetry forbids.", "The remaining notes are on the crystal's structure and ground state.", "The magnetic orders were compared without spin–orbit coupling, which is strong on Ir, and can change which is lowest."], "caution": "Some of these results are doubtful; see the notes after them.", "structure": {"cell": {"a": 4.822, "b": 14.479, "c": 6.825}, "sites": [["Y", "4k", 0, 0, 0.2494], ["Y", "8n", 0, 0.3334, 0.2492], ["Ni", "2b", 0.5, 0, 0], ["Ir", "2c", 0.5, 0, 0.5], ["Ir", "4i", 0, 0.1652, 0], ["Ir", "4j", 0, 0.1671, 0.5]], "relaxed_in": "r²SCAN", "starting_structure": "a calculated one from the Alexandria database"}, "values": {"sites": {"Ir1": {"isomer_shift_mm_per_s": 1.68, "quadrupole_splitting_mm_per_s": 0.16, "contact_hyperfine_field_T": null}, "Ir2": {"isomer_shift_mm_per_s": 1.75, "quadrupole_splitting_mm_per_s": -0.1, "contact_hyperfine_field_T": null}, "Ir3": {"isomer_shift_mm_per_s": 1.33, "quadrupole_splitting_mm_per_s": 0.09, "contact_hyperfine_field_T": null}}, "mean_isomer_shift_mm_per_s": 1.57}, "ground_state": {"method": "r²SCAN", "program": "dft", "energy_above_hull_meV_per_atom": 30, "magnetic_order": "ferromagnetic", "kind_of_order_is_decided_in_this_method": false}, "notes_on_the_results": {"notes": ["The parameters are for atoms at rest. Velocities are for the γ ray of 73 keV. The splitting has the sign of eQVzz, for the ground level's tabulated quadrupole moment Q of +751 mb (Stone, IAEA, INDC(NDS)-0833, 2021). A site's number counts its element's sites in the structure's order.", "At Ir1, a coarser mesh of k-points changes the quadrupole splitting by 0.05 mm/s.", "So its gradient, in 10²¹ V/m², isn't given as a value: Vzz = +0.95 along c and η = 0.70.", "At Ir1 the calculation gives a contact hyperfine field of +70.5 T, counted as positive along the crystal's net spin moment.", "At Ir2, a coarser mesh of k-points changes the quadrupole splitting by 0.03 mm/s.", "So its gradient, in 10²¹ V/m², isn't given as a value: Vzz = −0.57 along c and η = 0.81.", "At Ir2 the calculation gives a contact hyperfine field of +28.8 T, counted as positive along the crystal's net spin moment.", "At Ir3, a coarser mesh of k-points changes the quadrupole splitting by 0.09 mm/s.", "So its gradient, in 10²¹ V/m², isn't given as a value: Vzz = +0.54 along a and η = 0.57.", "At Ir3 the calculation gives a contact hyperfine field of +80.2 T, counted as positive along the crystal's net spin moment.", "By Löwdin's projections in the DFT code, Ir1's d orbitals hold 8.14 electrons, and dxy + dx²−y² − (dxz + dyz)/2 − dz² is −0.02, with z along the axis of Vzz; Ir2's d orbitals hold 8.16 electrons, and dxy + dx²−y² − (dxz + dyz)/2 − dz² is +0.02, with z along the axis of Vzz; Ir3's d orbitals hold 8.13 electrons, and dxy + dx²−y² − (dxz + dyz)/2 − dz² is 0.00, with z along the axis of Vzz. These counts move charge from anions to cations, so they compare only between sites with like neighbours, and to about 0.03 electron. A positive imbalance makes Vzz more positive, but uneven p orbitals, which aren't counted, often outweigh it.", "The isomer shift is against Ir metal, from the density at the nucleus by a straight line that is fitted to the measured shifts of 7 sites. So few sites make the known error itself unsure, and five of them are complex ions, which we calculated in salts of our own choice.", "The remaining notes are on the crystal's structure and ground state.", "The magnetic order is undecided, since the lowest states are too close to rank with confidence. DFT often gives a metal weak moments that the real one lacks, so this one's may not be real."]}, "run_times": {"this_property": ["r²SCAN single point with electric field gradients (12 atoms, 900 k-points, spin-polarised): 72 s on 16 vCPUs (Intel Xeon).", "r²SCAN single point with electric field gradients on a coarser k-mesh as a check (12 atoms, 420 k-points, spin-polarised): 3.0 min on 4 vCPUs (Intel Xeon).", "r²SCAN single point (12 atoms, 384 k-points, spin-polarised): 79 s on 16 vCPUs (AMD EPYC).", "Together these used 52 vCPU-minutes."]}}